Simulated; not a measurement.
{"material": "β-AlGaO₃/β-Al₁.₂₅Ga₀.₇₅O₃ on β-Al₁.₂₅Ga₀.₇₅O₃(−201)", "family": "junctions of β-Ga₂O₃'s alloys", "design": {"substrate": "beta-Al1.25Ga0.75O3", "face": "-201", "first": "beta-AlGaO3", "second": "beta-Al1.25Ga0.75O3"}, "junction": "β-AlGaO₃/β-Al₁.₂₅Ga₀.₇₅O₃ on β-Al₁.₂₅Ga₀.₇₅O₃(−201)", "structure": "β-gallia", "substrate": "β-Al₁.₂₅Ga₀.₇₅O₃", "face": "(−201)", "method": {"program": "dft", "version": "0.2.0 for most permittivities and relaxations of superlattices", "settings": "PAW at 520 eV. Each layer is relaxed in r²SCAN as a strained bulk crystal. Its band edges are those of a dielectric-dependent hybrid, which is PBE0 with its share of exact exchange set once to the inverse of the layer's electronic permittivity in r²SCAN. r²SCAN adds the shifts from a finer k-mesh and from spin–orbit coupling. The potentials at the atoms of an r²SCAN superlattice line up the two layers, whose middles are held while the interfaces relax, and the barriers are the mean of its two interfaces'."}, "check_against_measurements": {"summary": "The barrier for electrons was compared with 10 measured junctions of β-(Al,Ga)₂O₃ on β-Ga₂O₃ (Bhuiyan et al., 2020, 2021 and 2023; Wakabayashi et al., 2018), each a valence offset from photoemission plus measured gaps, with up to 52% Al, which was rounded to eighths. Its mean error was 0.07 eV in a value and 0.12 eV in a change between two junctions, but nine of the ten come from one laboratory and are uncertain by 0.15 to 0.2 eV, and four are on (100), which isn't offered here since its calculated value depends by up to 0.2 eV on where the alloy's cell is cut. The barrier for holes, on which the type of alignment rests, failed its check, and the face's effect, alloys with In or more Al, other substrates and the gaps are unchecked.", "properties": {"barrier for electrons": {"bar": "met", "least_change_taken_as_resolved": "0.2 eV"}}, "failed": {"barrier for holes": "an error in a change of 0.133 eV, against a bar of 0.06 and 0.125 for predicting no change"}}, "warnings": "An alloy is one small ordered cell, the interfaces are undoped, and the atoms don't vibrate. Whether a layer could be grown, or would relax its strain, separate or take another structure, is untested.", "definitions": "The barrier for electrons is the second layer's conduction edge less the first's, and that for holes is the first's valence edge less the second's. Of the four methods, the last is the result, and the only one that the check against measurements speaks of. The substrate only sets the lattice in the plane. Strain is positive under tension, against a lattice that in an alloy is interpolated linearly between calculated ones.", "barriers_from_the_first_layer_into_the_second_eV": {"r²SCAN": {"electrons": 0.202, "holes": 0.013}, "HSE06": {"electrons": 0.185, "holes": 0.026}, "dielectric-dependent hybrid": {"electrons": 0.219, "holes": 0.099}, "that hybrid with spin–orbit coupling": {"electrons": 0.219, "holes": 0.099}}, "calculated_alignment": "between straddling and staggered, as one barrier is under 0.1 eV", "layers": [{"material": "β-AlGaO₃", "is_an_ordered_model_of_an_alloy": true, "strains_along_the_cell_vectors_in_the_plane_percent": [-0.48, -0.54], "principal_strains_in_the_plane_percent": [-0.54, -0.48], "strain_along_the_growth_percent": 0.2, "mean_bonds_A": {"Al–O": 1.927, "Ga–O in tetrahedra": 1.84}, "electronic_permittivity_r2scan": 3.34, "share_of_exact_exchange": 0.299, "orbitals_of_the_edges_r2scan": {"valence": {"O 2p": 0.982, "Ga 4p": 0.007}, "conduction": {"O 2s": 0.31, "O 2p": 0.059, "Al 3s": 0.195, "Ga 4s": 0.426, "Ga 4p": 0.009}}, "gap_eV": {"r²SCAN": 3.99, "HSE06": 5.133, "dielectric-dependent hybrid": 6.386, "that hybrid with spin–orbit coupling": 6.386}, "structure_before_relaxing_A": {"symbols": ["O", "O", "O", "O", "O", "O", "O", "O", "O", "O", "O", "O", "Al", "Al", "Al", "Al", "Ga", "Ga", "Ga", "Ga"], "cell": [[14.392992, 0.0, 0.0], [0.0, 2.958, 0.0], [3.381293, 0.0, 4.62782]], "positions": [[3.223728, 0.0, 1.004237], [10.420224, 1.479, 1.004237], [12.762033, 0.0, 1.01812], [5.565537, 1.479, 1.01812], [8.034967, 0.0, 1.226372], [15.231463, 1.479, 1.226372], [9.739318, 0.0, 3.401447], [2.542822, 1.479, 3.401447], [5.012252, 0.0, 3.609699], [12.208748, 1.479, 3.609699], [14.550557, 0.0, 3.623583], [7.354061, 1.479, 3.623583], [4.913905, 0.0, 0.027767], [12.110401, 1.479, 0.027767], [12.86038, 0.0, 4.600053], [5.663884, 1.479, 4.600053], [14.399421, 0.0, 1.781711], [7.202925, 1.479, 1.781711], [3.374864, 0.0, 2.846109], [10.571361, 1.479, 2.846109]]}, "structure_after_relaxing_A": {"symbols": ["O", "O", "O", "O", "O", "O", "O", "O", "O", "O", "O", "O", "Al", "Al", "Al", "Al", "Ga", "Ga", "Ga", "Ga"], "cell": [[14.392992, 0.0, 0.0], [0.0, 2.958, 0.0], [3.376209, 0.0, 4.622818]], "positions": [[3.231701, 0.0, 0.975181], [10.428197, 1.479, 0.975181], [12.735576, 0.0, 0.982936], [5.539079, 1.479, 0.982936], [8.079928, 0.0, 1.187276], [15.276424, 1.479, 1.187276], [9.689273, 0.0, 3.435542], [2.492777, 1.479, 3.435542], [5.033626, 0.0, 3.639882], [12.230122, 1.479, 3.639882], [14.5375, 0.0, 3.647637], [7.341004, 1.479, 3.647637], [4.898303, 0.0, 0.008517], [12.0948, 1.479, 0.008517], [12.870898, 0.0, 4.614302], [5.674402, 1.479, 4.614302], [14.379185, 0.0, 1.785517], [7.182689, 1.479, 1.785517], [3.390016, 0.0, 2.837302], [10.586512, 1.479, 2.837302]]}}, {"material": "β-Al₁.₂₅Ga₀.₇₅O₃", "is_an_ordered_model_of_an_alloy": true, "strains_along_the_cell_vectors_in_the_plane_percent": [0.0, 0.0], "principal_strains_in_the_plane_percent": [0.0, 0.0], "strain_along_the_growth_percent": -0.06, "mean_bonds_A": {"Al–O": 1.931, "Al–O in tetrahedra": 1.783, "Ga–O in tetrahedra": 1.837}, "electronic_permittivity_r2scan": 3.25, "share_of_exact_exchange": 0.308, "orbitals_of_the_edges_r2scan": {"valence": {"O 2p": 0.98, "Al 3p": 0.006, "Ga 4p": 0.006}, "conduction": {"O 2s": 0.308, "O 2p": 0.065, "Al 3s": 0.234, "Al 3p": 0.005, "Ga 4s": 0.379, "Ga 4p": 0.009}}, "gap_eV": {"r²SCAN": 4.205, "HSE06": 5.343, "dielectric-dependent hybrid": 6.704, "that hybrid with spin–orbit coupling": 6.704}, "structure_before_relaxing_A": {"symbols": ["O", "O", "O", "O", "O", "O", "O", "O", "O", "O", "O", "O", "Al", "Al", "Al", "Al", "Al", "Ga", "Ga", "Ga"], "cell": [[14.392992, 0.0, 0.0], [0.0, 2.958, 0.0], [3.356877, 0.0, 4.594288]], "positions": [[3.21843, 0.0, 0.99696], [10.414926, 1.479, 0.99696], [12.756661, 0.0, 1.010743], [5.560165, 1.479, 1.010743], [8.028497, 0.0, 1.217486], [15.224993, 1.479, 1.217486], [9.721372, 0.0, 3.376801], [2.524876, 1.479, 3.376801], [4.993208, 0.0, 3.583544], [12.189704, 1.479, 3.583544], [14.531439, 0.0, 3.597327], [7.334943, 1.479, 3.597327], [4.913759, 0.0, 0.027566], [12.110255, 1.479, 0.027566], [12.83611, 0.0, 4.566722], [5.639614, 1.479, 4.566722], [14.390021, 0.0, 1.768801], [7.193524, 1.479, 1.768801], [3.359848, 0.0, 2.825487], [10.556345, 1.479, 2.825487]]}, "structure_after_relaxing_A": {"symbols": ["O", "O", "O", "O", "O", "O", "O", "O", "O", "O", "O", "O", "Al", "Al", "Al", "Al", "Al", "Ga", "Ga", "Ga"], "cell": [[14.392992, 0.0, 0.0], [0.0, 2.958, 0.0], [3.371488, 0.0, 4.591321]], "positions": [[3.213104, 0.0, 0.978586], [10.453659, 1.479, 0.957047], [12.804857, 0.0, 0.971766], [5.528813, 1.479, 0.986567], [8.090996, 0.0, 1.1694], [15.208325, 1.479, 1.220449], [9.678705, -0.0, 3.413154], [2.48955, 1.479, 3.399116], [5.014327, -0.0, 3.645226], [12.228328, 1.479, 3.604377], [14.536951, 0.0, 3.568071], [7.32262, 1.479, 3.627262], [4.88252, 0.0, 0.008225], [12.11879, 1.479, 0.01026], [12.887188, 0.0, 4.5588], [5.641974, 1.479, 4.615317], [14.390964, 0.0, 1.763645], [7.18686, 1.479, 1.763884], [3.386939, 0.0, 2.830987], [10.579333, 1.479, 2.821074]]}}], "superlattice": {"thicknesses_A": {"β-Al₁.₂₅Ga₀.₇₅O₃": 13.8, "β-AlGaO₃": 13.9}, "atoms_held": [1, 4, 7, 10, 13, 16, 19, 22, 25, 28, 31, 34, 37, 40, 43, 46, 49, 52, 55, 58, 61, 64, 67, 70, 73, 76, 79, 82, 85, 88, 91, 94, 97, 100, 103, 106, 109, 112, 115, 118], "structure_before_relaxing_A": {"symbols": ["O", "O", "O", "O", "O", "O", "O", "O", "O", "O", "O", "O", "O", "O", "O", "O", "O", "O", "O", "O", "O", "O", "O", "O", "O", "O", "O", "O", "O", "O", "O", "O", "O", "O", "O", "O", "Al", "Al", "Al", "Al", "Al", "Al", "Al", "Al", "Al", "Al", "Al", "Al", "Al", "Al", "Al", "Ga", "Ga", "Ga", "Ga", "Ga", "Ga", "Ga", "Ga", "Ga", "O", "O", "O", "O", "O", "O", "O", "O", "O", "O", "O", "O", "O", "O", "O", "O", "O", "O", "O", "O", "O", "O", "O", "O", "O", "O", "O", "O", "O", "O", "O", "O", "O", "O", "O", "O", "Al", "Al", "Al", "Al", "Al", "Al", "Al", "Al", "Al", "Al", "Al", "Al", "Ga", "Ga", "Ga", "Ga", "Ga", "Ga", "Ga", "Ga", "Ga", "Ga", "Ga", "Ga"], "cell": [[14.392992, 0.0, 0.0], [0.0, 2.958, 0.0], [5.850099, 0.0, 27.642417]], "positions": [[3.213104, 0.0, 0.978586], [6.584592, 0.0, 5.569907], [9.95608, 0.0, 10.161228], [10.453659, 1.479, 0.957047], [13.825147, 1.479, 5.548368], [2.803643, 1.479, 10.139689], [12.804857, 0.0, 0.971766], [1.783353, 0.0, 5.563087], [5.154841, 0.0, 10.154408], [5.528813, 1.479, 0.986567], [8.900301, 1.479, 5.577888], [12.271789, 1.479, 10.169209], [8.090996, 0.0, 1.1694], [11.462484, 0.0, 5.760721], [14.833972, 0.0, 10.352042], [0.815333, 1.479, 1.220449], [4.186821, 1.479, 5.81177], [7.558309, 1.479, 10.403091], [9.678705, 0.0, 3.413154], [13.050193, 0.0, 8.004475], [16.421681, 0.0, 12.595796], [2.48955, 1.479, 3.399116], [5.861038, 1.479, 7.990437], [9.232526, 1.479, 12.581758], [5.014327, 0.0, 3.645226], [8.385815, 0.0, 8.236547], [11.757303, 0.0, 12.827868], [12.228328, 1.479, 3.604377], [15.599816, 1.479, 8.195698], [4.578312, 1.479, 12.787019], [14.536951, 0.0, 3.568071], [3.515447, 0.0, 8.159392], [6.886935, 0.0, 12.750713], [7.32262, 1.479, 3.627262], [10.694108, 1.479, 8.218583], [14.065596, 1.479, 12.809904], [4.88252, 0.0, 0.008225], [8.254008, 0.0, 4.599546], [11.625496, 0.0, 9.190867], [12.11879, 1.479, 0.01026], [1.097286, 1.479, 4.601581], [4.468774, 1.479, 9.192902], [12.887188, 0.0, 4.5588], [16.258676, 0.0, 9.150121], [5.237172, 0.0, 13.741442], [5.641974, 1.479, 4.615317], [9.013462, 1.479, 9.206638], [12.38495, 1.479, 13.797959], [14.390964, 0.0, 1.763645], [3.36946, 0.0, 6.354966], [6.740948, 0.0, 10.946287], [7.18686, 1.479, 1.763884], [10.558348, 1.479, 6.355205], [13.929836, 1.479, 10.946526], [3.386939, 0.0, 2.830987], [6.758427, 0.0, 7.422308], [10.129915, 0.0, 12.013629], [10.579333, 1.479, 2.821074], [13.950821, 1.479, 7.412395], [2.929317, 1.479, 12.003716], [13.346165, 0.0, 14.749144], [16.722374, 0.0, 19.371962], [5.705591, 0.0, 23.99478], [6.149669, 1.479, 14.749144], [9.525878, 1.479, 19.371962], [12.902087, 1.479, 23.99478], [8.457048, 0.0, 14.756899], [11.833257, 0.0, 19.379717], [15.209466, 0.0, 24.002535], [15.653543, 1.479, 14.756899], [4.63676, 1.479, 19.379717], [8.012969, 1.479, 24.002535], [3.8014, 0.0, 14.961239], [7.177609, 0.0, 19.584057], [10.553818, 0.0, 24.206875], [10.997896, 1.479, 14.961239], [14.374105, 1.479, 19.584057], [17.750314, 1.479, 24.206875], [5.410745, 0.0, 17.209505], [8.786954, 0.0, 21.832323], [12.163163, 0.0, 26.455141], [12.607241, 1.479, 17.209505], [15.98345, 1.479, 21.832323], [19.359659, 1.479, 26.455141], [15.14809, 0.0, 17.413845], [18.524299, 0.0, 22.036663], [7.507516, 0.0, 26.659481], [7.951594, 1.479, 17.413845], [11.327803, 1.479, 22.036663], [14.704012, 1.479, 26.659481], [10.258972, 0.0, 17.4216], [13.635181, 0.0, 22.044418], [17.01139, 0.0, 26.667236], [17.455468, 1.479, 17.4216], [6.438685, 1.479, 22.044418], [9.814894, 1.479, 26.667236], [15.012767, 0.0, 13.78248], [3.995984, 0.0, 18.405298], [7.372193, 0.0, 23.028116], [7.816272, 1.479, 13.78248], [11.192481, 1.479, 18.405298], [14.56869, 1.479, 23.028116], [8.59237, 0.0, 18.388265], [11.968579, 0.0, 23.011083], [15.344788, 0.0, 27.633901], [15.788866, 1.479, 18.388265], [19.165075, 1.479, 23.011083], [8.148292, 1.479, 27.633901], [10.100657, 0.0, 15.55948], [13.476866, 0.0, 20.182298], [16.853075, 0.0, 24.805116], [17.297153, 1.479, 15.55948], [6.28037, 1.479, 20.182298], [9.656579, 1.479, 24.805116], [13.50448, 0.0, 16.611265], [16.880689, 0.0, 21.234083], [5.863906, 0.0, 25.856901], [6.307984, 1.479, 16.611265], [9.684193, 1.479, 21.234083], [13.060402, 1.479, 25.856901]]}, "structure_after_relaxing_A": {"symbols": ["O", "O", "O", "O", "O", "O", "O", "O", "O", "O", "O", "O", "O", "O", "O", "O", "O", "O", "O", "O", "O", "O", "O", "O", "O", "O", "O", "O", "O", "O", "O", "O", "O", "O", "O", "O", "Al", "Al", "Al", "Al", "Al", "Al", "Al", "Al", "Al", "Al", "Al", "Al", "Al", "Al", "Al", "Ga", "Ga", "Ga", "Ga", "Ga", "Ga", "Ga", "Ga", "Ga", "O", "O", "O", "O", "O", "O", "O", "O", "O", "O", "O", "O", "O", "O", "O", "O", "O", "O", "O", "O", "O", "O", "O", "O", "O", "O", "O", "O", "O", "O", "O", "O", "O", "O", "O", "O", "Al", "Al", "Al", "Al", "Al", "Al", "Al", "Al", "Al", "Al", "Al", "Al", "Ga", "Ga", "Ga", "Ga", "Ga", "Ga", "Ga", "Ga", "Ga", "Ga", "Ga", "Ga"], "cell": [[14.392992, 0.0, 0.0], [0.0, 2.958, 0.0], [5.850099, 0.0, 27.642417]], "positions": [[3.207796, -0.0, 0.964871], [6.584592, 0.0, 5.569907], [9.955659, 0.0, 10.16765], [10.450999, 1.479, 0.974978], [13.825147, 1.479, 5.548368], [2.802635, 1.479, 10.137981], [12.816837, 0.0, 0.985768], [1.783353, 0.0, 5.563087], [5.151705, -0.0, 10.150796], [5.522137, 1.479, 0.977974], [8.900301, 1.479, 5.577888], [12.274688, 1.479, 10.16789], [8.082574, -0.0, 1.172325], [11.462484, 0.0, 5.760721], [14.834872, 0.0, 10.352627], [0.821952, 1.479, 1.215932], [4.186821, 1.479, 5.81177], [7.558231, 1.479, 10.404612], [9.676718, 0.0, 3.420199], [13.050193, 0.0, 8.004475], [16.4226, 0.0, 12.595804], [2.490969, 1.479, 3.395325], [5.861038, 1.479, 7.990437], [9.237327, 1.479, 12.600622], [5.011979, -0.0, 3.641904], [8.385815, 0.0, 8.236547], [11.782211, 0.0, 12.81108], [12.229001, 1.479, 3.608726], [15.599816, 1.479, 8.195698], [4.567758, 1.479, 12.790668], [14.540289, 0.0, 3.569234], [3.515447, 0.0, 8.159392], [6.870951, -0.0, 12.741841], [7.319791, 1.479, 3.626777], [10.694108, 1.479, 8.218583], [14.082041, 1.479, 12.812702], [4.87971, -0.0, -0.004659], [8.254008, 0.0, 4.599546], [11.626524, 0.0, 9.193056], [12.130413, 1.479, 0.03041], [1.097286, 1.479, 4.601581], [4.465817, 1.479, 9.18938], [12.888229, 0.0, 4.559818], [16.258676, 0.0, 9.150121], [5.217638, -0.0, 13.749263], [5.640097, 1.479, 4.613247], [9.013462, 1.479, 9.206638], [12.418285, 1.479, 13.78413], [14.404817, 0.0, 1.765543], [3.36946, 0.0, 6.354966], [6.736136, -0.0, 10.937994], [7.176295, 1.479, 1.763639], [10.558348, 1.479, 6.355205], [13.931589, 1.479, 10.94882], [3.386327, -0.0, 2.818958], [6.758427, 0.0, 7.422308], [10.139656, 0.0, 12.023521], [10.577695, 1.479, 2.833006], [13.950821, 1.479, 7.412395], [2.924035, 1.479, 12.001592], [13.349266, 0.0, 14.763143], [16.722374, 0.0, 19.371962], [5.705476, -0.0, 23.988733], [6.150497, 1.479, 14.731065], [9.525878, 1.479, 19.371962], [12.903032, 1.479, 23.996893], [8.443329, -0.0, 14.742053], [11.833257, 0.0, 19.379717], [15.213355, 0.0, 24.005716], [15.658091, 1.479, 14.766009], [4.63676, 1.479, 19.379717], [8.009648, 1.479, 24.003712], [3.807943, 0.0, 14.958186], [7.177609, 0.0, 19.584057], [10.552453, -0.0, 24.206272], [10.990127, 1.479, 14.967511], [14.374105, 1.479, 19.584057], [17.748913, 1.479, 24.204483], [5.412898, -0.0, 17.20232], [8.786954, 0.0, 21.832323], [12.160374, -0.0, 26.455891], [12.606798, 1.479, 17.214089], [15.98345, 1.479, 21.832323], [19.353661, 1.479, 26.436748], [15.150382, 0.0, 17.417483], [18.524299, 0.0, 22.036663], [7.480889, -0.0, 26.676733], [7.951073, 1.479, 17.409442], [11.327803, 1.479, 22.036663], [14.713578, 1.479, 26.655682], [10.255898, -0.0, 17.420242], [13.635181, 0.0, 22.044418], [17.027626, 0.0, 26.677089], [17.457938, 1.479, 17.422073], [6.438685, 1.479, 22.044418], [9.796608, 1.479, 26.66476], [15.013419, 0.0, 13.796041], [3.995984, 0.0, 18.405298], [7.371064, -0.0, 23.026056], [7.803351, 1.479, 13.761295], [11.192481, 1.479, 18.405298], [14.571929, 1.479, 23.03169], [8.591472, -0.0, 18.387191], [11.968579, 0.0, 23.011083], [15.362391, 0.0, 27.6266], [15.790678, 1.479, 18.390476], [19.165075, 1.479, 23.011083], [8.112854, 1.479, 27.648258], [10.084093, -0.0, 15.557649], [13.476866, 0.0, 20.182298], [16.857892, 0.0, 24.81499], [17.306097, 1.479, 15.559629], [6.28037, 1.479, 20.182298], [9.654425, 1.479, 24.802864], [13.505386, 0.0, 16.623265], [16.880689, 0.0, 21.234083], [5.852906, -0.0, 25.847293], [6.309664, 1.479, 16.599215], [9.684193, 1.479, 21.234083], [13.063814, 1.479, 25.859736]]}}, "run_times": ["r²SCAN relaxation of a strained layer in the DFT code, 2 runs (20 atoms): 29 to 39 s each on 16 vCPUs (AMD EPYC, Intel Xeon).", "r²SCAN bands and permittivity of a strained layer in the DFT code, 2 runs (20 atoms): 45 to 48 s each on 16 vCPUs (AMD EPYC).", "r²SCAN, HSE06, dielectric-dependent hybrid and spin–orbit levels of a strained layer in the DFT code, 2 runs (20 atoms): 41 to 53 s each on 16 vCPUs (Intel Xeon).", "r²SCAN relaxation of the superlattice (120 atoms): 51 s on 16 vCPUs (AMD EPYC)."]}